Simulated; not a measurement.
{"formula": "GdP", "space_group": "Fm-3m", "property": "shifts of the vibrations at Γ with pressure", "method": {"name": "harmonic modes at Γ, from force constants by displacements in r²SCAN, in cells with 2% less and more volume, with the shape and atoms relaxed, in the same magnetic order", "program": "The DFT code, with our own scripts for the modes and their slopes", "known_error": "In our only test on a metal, Sb, the slope was nearly twice the measured one, while in 14 insulators without moments, half of 62 measured slopes, all under 10 cm⁻¹ per GPa, were met within 0.4."}, "notes": ["A Grüneisen parameter is −d ln ν/d ln V, and a slope is that times the frequency over the bulk modulus, both at zero pressure and 0 K.", "In our tests on 20 non-magnetic metals in r²SCAN, 1.5 times the k-points along each axis changed the highest line's Grüneisen parameter by 3% or less in 18, and by 10 and 14% in the other two.", "The magnetic order lowers the symmetry, and so splits some lines. Their means are given.", "In our tests, two codes' Grüneisen parameters differed by up to 0.15 for lines above 170 cm⁻¹, and mostly by up to 0.4 for those from 90 to 150, and none under 90 was compared.", "The k-points can move a metal's low modes far: in our tests a denser mesh raised one by half in one metal, and made a large imaginary one real in another.", "The remaining notes are on the crystal's structure and ground state.", "r²SCAN can choose the wrong magnetic order in a metal."], "caution": "Some of these results are doubtful; see the notes after them.", "values": {"highest_mode_slope_cm-1_per_GPa": 5.5, "highest_mode_gruneisen_parameter": 2.25, "least_gruneisen_parameter_of_modes_from_50_cm-1": 2.25, "modes": [{"frequency_cm-1": 209, "symmetry": "T1u", "allowed_in": "infrared", "gruneisen_parameter": 2.25, "slope_cm-1_per_GPa": 5.5, "kinetic_energy_and_motion": "P 84%, Gd 16%"}], "bulk_modulus_GPa": 85}, "structure": {"cell": {"a": 5.744}, "sites": [["Gd", "4a", 0, 0, 0], ["P", "4b", 0.5, 0.5, 0.5]], "relaxed_in": "r²SCAN", "starting_structure": "a calculated one from the Materials Project"}, "ground_state": {"method": "r²SCAN", "program": "dft", "energy_above_hull_meV_per_atom": 0, "magnetic_order": "antiferromagnetic", "kind_of_order_is_decided_in_this_method": false}, "notes_on_the_results": {"notes": ["If it's really a metal, free electrons largely hide the infrared lines.", "A separate calculation of its harmonic spectrum, by frozen waves, found no imaginary mode at its own wavevectors.", "The remaining notes are on the crystal's structure and ground state.", "The magnetic order is undecided, since the lowest states are too close to rank with confidence."]}, "run_times": {"this_property": ["r²SCAN relaxation in a fixed cell, 5 runs (4 atoms, 2,048 k-points, spin-polarised, 1 step): 11 to 13 s each on 16 vCPUs (AMD EPYC), summing to 58 s.", "r²SCAN finite-difference Γ-point phonons with their ground state, 3 runs (4 atoms, 2,048 k-points, spin-polarised): 73 s to 3.2 min each on 16 vCPUs, summing to 7.1 min.", "Together these used 2.2 vCPU-hours."]}}